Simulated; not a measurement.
{"series": "XPS lines: Al in place of the oxide's cation at the interface, for monoclinic HfO₂ between electrodes, by the electrode", "what_changes": "the electrode. The atom with the hole differs too, as each member says", "about": "These values are gathered from the members' own records, and the series may have further members that aren't given here. A pair of members is compared in the methods that have both. The methods disagree on it if two put it in opposite orders, each by more than any stated margin, and it's otherwise too close to tell if one is within that margin. Signs are counted likewise. A percentage is null where the mean size is within the margin. Agreement between methods doesn't show that they're right.", "quantities": [{"quantity": "the added atom's Al 2p binding energy from the Fermi level, in eV", "methods_and_checks": ["XPS binding energies by ΔSCF in VASP 6.6.1, with plane waves to 420 eV and PAW potentials, in the meta-GGA r²SCAN, the meta-GGA LAK and the GGA PBEsol, each self-consistent. A binding energy is the total energy with one core electron taken from one atom, less the ground state's, with the atoms held. The valence electrons relax about the hole. The hole is spherical and has no spin, and the other core electrons are frozen, so there are no multiplets, spin–orbit splittings, satellites or widths. The structures were relaxed beforehand in our DFT code's r²SCAN. The runs have the one k-point (¼, ¼, 0), 0.2 eV of Gaussian smearing and no spin. The electron goes to the Fermi level, so the cell stays neutral. The hole's periodic images are removed by this study's own model of a Gaussian charge between grounded plates, with the oxide's calculated optical permittivity. The metal's electrons screen the hole, partly on its own atom, whose gain is counted in the bands within about 1 eV of the Fermi level. Holes are made only in the metal and within about 5.5 Å of it, since in so small a cell a further one and its images can pull the oxide's conduction band down to the Fermi level. The defect has the lowest form that a search found near its site, from starts that were built by rule or proposed by learned potentials. It's named as it was built, and its bonds show what it became. Only a few of the added and near atoms have a hole. Most near ones were picked for a bond to an added atom or for the largest change of their potential in our DFT code, so they aren't typical. The Fermi level sets its charge. Its own images are removed by that model too, with the static permittivity and a charge that is fitted to the far atoms' levels. Each binding energy is calculated as a difference from the same line in a gas, and put on an absolute scale by the measured Al 2p at 79.33 eV in Al(C₅H₇O₂)₃ (as given in Schaaf, Lawrence Berkeley Laboratory preprint LBL-4176, 1975, on an old scale that is probably about 0.2 eV low). A shift uses no measured value. Against measurements, this study's HSE06 values (r²SCAN's at metals) were off on average by 0.32 eV (28.4%) in 55 shifts of atoms at interfaces or defects (with the right sign in 50 of the 51 of 0.3 eV or more), 0.33 eV (12.1%) in 16 shifts between layers (with the right sign in 16 of the 16 of 0.3 eV or more) and 0.42 eV (42% of a typical shift of 1 eV) in 38 lines counted from another element's or from a metal's Fermi level. Our marks are 25% with nine right signs in ten for each of the first two groups, and 0.5 eV for the third. By those, the first misses. Without GeO₂'s values, whose miss led us to change Ge's PAW file, the first group was 0.29 eV (26.6%) off, and the first misses. 49 more measured values have no calculated one. A measured peak's assignment to a bonding is itself often inferred, and some were measured on another shell, as Ga's and Ge's 3d. As a test of the frozen core, HSE06's shifts between gas molecules were set against all-electron ΔSCF in PySCF: Al 2p was, on average over 2 shifts, 0.15 eV (12%) off. Each value is one atom's, in one small model, and atoms of one bonding differ by a few tenths of an eV in a glass. The core is frozen but for the hole."], "members": [{"member": "Mo(110) with 5.6 more O per nm², on the oxide's (010) face: Al in place of Hf (built at Hf91), 3.3 Å into the monoclinic HfO₂(010) from the electrode's outer plane at interface 1: Al256, added, with bonds to five O", "note": "With the defect, O79 lies 1.8 Å from its own site in the clean stack.", "r²SCAN": 74.8, "LAK": 74.82, "PBEsol": 74.74}, {"member": "TaN(001), on the oxide's (001) face: Al in place of Hf (built at Hf141), 3.2 Å into the monoclinic HfO₂(001) from the electrode's outer plane at interface 1: Al311, added, with bonds to three O", "note": "With the defect, Al311 lies 1.4 Å from the site of Hf141, on which it was put; 5 bonds beyond the defect's own atoms have formed or broken, so the changes include a rearrangement of the stack.", "r²SCAN": 74.61, "LAK": 74.66, "PBEsol": 74.66}, {"member": "TiN(001) with 3.7 more O per nm², on the oxide's (010) face: Al in place of Hf (built at Hf131), 3.3 Å into the monoclinic HfO₂(010) from the electrode's outer plane at interface 1: Al297, added, with bonds to five O", "r²SCAN": 74.85, "LAK": 74.92, "PBEsol": 74.76}, {"member": "TiN(001) with 7.5 more O per nm², on the oxide's (010) face: Al in place of Hf (built at Hf130), 3.4 Å into the monoclinic HfO₂(010) from the electrode's outer plane at interface 1: Al305, added, with bonds to five O", "r²SCAN": 74.32, "LAK": 74.37, "PBEsol": 74.25}, {"member": "TiN(001), on the oxide's (010) face: Al in place of Hf (built at Hf136), 3.3 Å into the monoclinic HfO₂(010) from the electrode's outer plane at interface 1: Al289, added, with bonds to five O", "r²SCAN": 75.27, "LAK": 75.37, "PBEsol": 75.1}, {"member": "Ti₃AlC(001), on the oxide's (001) face: Al in place of Hf (built at Hf114), 2.8 Å into the monoclinic HfO₂(001) from the electrode's outer plane at interface 1: Al277, added, with bonds to four O", "r²SCAN": 75.3, "LAK": 75.32, "PBEsol": 75.22}, {"member": "W(110) with 5.6 more O per nm², on the oxide's (010) face: Al in place of Hf (built at Hf85), 3.0 Å into the monoclinic HfO₂(010) from the electrode's outer plane at interface 1: Al256, added, with bonds to six O", "r²SCAN": 75.2, "LAK": 75.25, "PBEsol": 75.14}], "agreement": {"margin": 0.1, "all methods": {"on_each_member's_sign": {"agree": 7, "disagree": 0}, "on_each_pair's_order": {"agree": 15, "disagree": 0, "too_close_to_tell": 6}}, "LAK against r²SCAN": {"on_each_member's_sign": {"agree": 7, "disagree": 0}, "on_each_pair's_order": {"agree": 17, "disagree": 0, "too_close_to_tell": 4}, "mean_difference": 0.0514, "mean_absolute_difference_as_percent_of_the_mean_size": 0.1, "mean_absolute_difference_in_changes_between_members_as_percent_of_their_mean_size": 7.3}, "PBEsol against r²SCAN": {"on_each_member's_sign": {"agree": 7, "disagree": 0}, "on_each_pair's_order": {"agree": 15, "disagree": 0, "too_close_to_tell": 6}, "mean_difference": -0.0686, "mean_absolute_difference_as_percent_of_the_mean_size": 0.1, "mean_absolute_difference_in_changes_between_members_as_percent_of_their_mean_size": 15.9}}}, {"quantity": "the change that the defect makes in an atom's O 1s binding energy, in eV", "methods_and_checks": ["XPS binding energies by ΔSCF in VASP 6.6.1, with plane waves to 420 eV and PAW potentials, in the meta-GGA r²SCAN, the meta-GGA LAK and the GGA PBEsol, each self-consistent. A binding energy is the total energy with one core electron taken from one atom, less the ground state's, with the atoms held. The valence electrons relax about the hole. The hole is spherical and has no spin, and the other core electrons are frozen, so there are no multiplets, spin–orbit splittings, satellites or widths. The structures were relaxed beforehand in our DFT code's r²SCAN. The runs have the one k-point (¼, ¼, 0), 0.2 eV of Gaussian smearing and no spin. The electron goes to the Fermi level, so the cell stays neutral. The hole's periodic images are removed by this study's own model of a Gaussian charge between grounded plates, with the oxide's calculated optical permittivity. The metal's electrons screen the hole, partly on its own atom, whose gain is counted in the bands within about 1 eV of the Fermi level. Holes are made only in the metal and within about 5.5 Å of it, since in so small a cell a further one and its images can pull the oxide's conduction band down to the Fermi level. The defect has the lowest form that a search found near its site, from starts that were built by rule or proposed by learned potentials. It's named as it was built, and its bonds show what it became. Only a few of the added and near atoms have a hole. Most near ones were picked for a bond to an added atom or for the largest change of their potential in our DFT code, so they aren't typical. The Fermi level sets its charge. Its own images are removed by that model too, with the static permittivity and a charge that is fitted to the far atoms' levels. Each binding energy is calculated as a difference from the same line in a gas, and put on an absolute scale by the measured O 1s at 539.9 eV in H₂O (as given in Huang, J. Chem. Theory Comput., 20, 7990, 2024). A shift uses no measured value. Against measurements, this study's HSE06 values (r²SCAN's at metals) were off on average by 0.32 eV (28.4%) in 55 shifts of atoms at interfaces or defects (with the right sign in 50 of the 51 of 0.3 eV or more), 0.33 eV (12.1%) in 16 shifts between layers (with the right sign in 16 of the 16 of 0.3 eV or more) and 0.42 eV (42% of a typical shift of 1 eV) in 38 lines counted from another element's or from a metal's Fermi level. Our marks are 25% with nine right signs in ten for each of the first two groups, and 0.5 eV for the third. By those, the first misses. Without GeO₂'s values, whose miss led us to change Ge's PAW file, the first group was 0.29 eV (26.6%) off, and the first misses. 49 more measured values have no calculated one. A measured peak's assignment to a bonding is itself often inferred, and some were measured on another shell, as Ga's and Ge's 3d. Of the shifts in the first two groups, O's 12 were 0.50 eV (32.1%) off. As a test of the frozen core, HSE06's shifts between gas molecules were set against all-electron ΔSCF in PySCF: O 1s was, on average over 15 shifts, 0.02 eV (1%) off. Each value is one atom's, in one small model, and atoms of one bonding differ by a few tenths of an eV in a glass. The core is frozen but for the hole."], "members": [{"member": "Mo(110) with 5.6 more O per nm², on the oxide's (010) face: Al in place of Hf (built at Hf91), 3.3 Å into the monoclinic HfO₂(010) from the electrode's outer plane at interface 1: O101, bonded to the added Al, with bonds to three Hf and one Al", "note": "With the defect, O79 lies 1.8 Å from its own site in the clean stack.", "r²SCAN": -0.19, "LAK": -0.19, "PBEsol": -0.19}, {"member": "Mo(110) with 5.6 more O per nm², on the oxide's (010) face: Al in place of Hf (built at Hf91), 3.3 Å into the monoclinic HfO₂(010) from the electrode's outer plane at interface 1: O79, 4.1 Å from the defect's centre, with bonds to two Mo and one Hf", "note": "With the defect, O79 lies 1.8 Å from its own site in the clean stack.", "r²SCAN": 0.39, "LAK": 0.4, "PBEsol": 0.39}, {"member": "TaN(001), on the oxide's (001) face: Al in place of Hf (built at Hf141), 3.2 Å into the monoclinic HfO₂(001) from the electrode's outer plane at interface 1: O131, 3.7 Å from the defect's centre, with bonds to two Hf and one Ta", "note": "With the defect, Al311 lies 1.4 Å from the site of Hf141, on which it was put; 5 bonds beyond the defect's own atoms have formed or broken, so the changes include a rearrangement of the stack.", "r²SCAN": -0.37, "LAK": -0.36, "PBEsol": -0.35}, {"member": "TiN(001) with 3.7 more O per nm², on the oxide's (010) face: Al in place of Hf (built at Hf131), 3.3 Å into the monoclinic HfO₂(010) from the electrode's outer plane at interface 1: O127, 2.9 Å from the defect's centre, with bonds to one Hf and one Ti", "r²SCAN": -0.68, "LAK": -0.71, "PBEsol": -0.64}, {"member": "TiN(001) with 3.7 more O per nm², on the oxide's (010) face: Al in place of Hf (built at Hf131), 3.3 Å into the monoclinic HfO₂(010) from the electrode's outer plane at interface 1: O139, bonded to the added Al, with bonds to two Hf and one Al", "r²SCAN": -0.05, "LAK": -0.06, "PBEsol": -0.04}, {"member": "TiN(001) with 7.5 more O per nm², on the oxide's (010) face: Al in place of Hf (built at Hf130), 3.4 Å into the monoclinic HfO₂(010) from the electrode's outer plane at interface 1: O124, 3.0 Å from the defect's centre, with bonds to two Ti and one Hf", "r²SCAN": 0.04, "LAK": 0.03, "PBEsol": 0.03}, {"member": "TiN(001) with 7.5 more O per nm², on the oxide's (010) face: Al in place of Hf (built at Hf130), 3.4 Å into the monoclinic HfO₂(010) from the electrode's outer plane at interface 1: O146, bonded to the added Al, with bonds to three Hf and one Al", "r²SCAN": 0.57, "LAK": 0.56, "PBEsol": 0.53}, {"member": "TiN(001), on the oxide's (010) face: Al in place of Hf (built at Hf136), 3.3 Å into the monoclinic HfO₂(010) from the electrode's outer plane at interface 1: O128, bonded to the added Al, with bonds to one Al, one Hf and one Ti", "r²SCAN": -0.26, "LAK": -0.25, "PBEsol": -0.26}, {"member": "TiN(001), on the oxide's (010) face: Al in place of Hf (built at Hf136), 3.3 Å into the monoclinic HfO₂(010) from the electrode's outer plane at interface 1: O146, 3.0 Å from the defect's centre, with bonds to two Hf and one Ti", "r²SCAN": -0.74, "LAK": -0.74, "PBEsol": -0.71}, {"member": "Ti₃AlC(001), on the oxide's (001) face: Al in place of Hf (built at Hf114), 2.8 Å into the monoclinic HfO₂(001) from the electrode's outer plane at interface 1: O123, 3.0 Å from the defect's centre, with bonds to three Hf", "r²SCAN": -0.65, "LAK": -0.65, "PBEsol": -0.62}, {"member": "Ti₃AlC(001), on the oxide's (001) face: Al in place of Hf (built at Hf114), 2.8 Å into the monoclinic HfO₂(001) from the electrode's outer plane at interface 1: O129, 3.1 Å from the defect's centre, with bonds to three Hf", "r²SCAN": -0.33, "LAK": -0.33, "PBEsol": -0.3}, {"member": "W(110) with 5.6 more O per nm², on the oxide's (010) face: Al in place of Hf (built at Hf85), 3.0 Å into the monoclinic HfO₂(010) from the electrode's outer plane at interface 1: O82, bonded to the added Al, with bonds to one Al, one Hf and one W", "r²SCAN": -0.29, "LAK": -0.27, "PBEsol": -0.27}, {"member": "W(110) with 5.6 more O per nm², on the oxide's (010) face: Al in place of Hf (built at Hf85), 3.0 Å into the monoclinic HfO₂(010) from the electrode's outer plane at interface 1: O83, bonded to the added Al, with bonds to two W, one Al and one Hf", "r²SCAN": -0.43, "LAK": -0.41, "PBEsol": -0.43}], "agreement": {"margin": 0.1, "all methods": {"on_each_member's_sign": {"agree": 11, "disagree": 0, "too_close_to_tell": 2}, "on_each_pair's_order": {"agree": 64, "disagree": 0, "too_close_to_tell": 14}}, "LAK against r²SCAN": {"on_each_member's_sign": {"agree": 11, "disagree": 0, "too_close_to_tell": 2}, "on_each_pair's_order": {"agree": 65, "disagree": 0, "too_close_to_tell": 13}, "mean_difference": 0.000769, "mean_absolute_difference_as_percent_of_the_mean_size": 2.6, "mean_absolute_difference_in_changes_between_members_as_percent_of_their_mean_size": 3.5}, "PBEsol against r²SCAN": {"on_each_member's_sign": {"agree": 11, "disagree": 0, "too_close_to_tell": 2}, "on_each_pair's_order": {"agree": 64, "disagree": 0, "too_close_to_tell": 14}, "mean_difference": 0.01, "mean_absolute_difference_as_percent_of_the_mean_size": 4.6, "mean_absolute_difference_in_changes_between_members_as_percent_of_their_mean_size": 5.4}}}]}